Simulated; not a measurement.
{"formula": "Ti2Pt3Ga", "space_group": "P2/m", "property": "relaxed structure and formation energy", "method": {"name": "r²SCAN", "program": "our DFT code", "known_error": "On alloys and other crystals with few anions or none in our tests, it missed measured formation enthalpies by 0.05 eV per atom and volumes by 1.5% on average. Its competing phases and elements may have used any of our builds. Put on one zero, their energies agreed within 0.13 meV per atom in nine of ten, but about one magnetic run in fifty ended in another state."}, "notes": ["A learned potential took the relaxation's first steps, and DFT finished it. No distortion of lower symmetry was looked for, except any that an order of spins or orbitals brings, so the crystal may be unstable against one.", "The values with spin–orbit coupling rest on a further run, with no atom moved and the spins started along c. All the others leave it out. In our tests on six compounds, our DFT code and VASP differed by 0.01 eV per atom on average in the coupling's effect on the formation energy.", "The hull is built from a list of measured and predicted phases of these elements, in the same method. Most of those were relaxed by a learned potential and then loosely by DFT, which in a few left the potential's cell as it was.", "In our tests the cohesive energies of 22 transition metals missed by 0.4 eV per atom on average, and a compound carries its elements' errors in proportion.", "The states at the Fermi level are averaged over about 0.1 eV.", "A label such as Pt1 counts that element's sites, in the structure's order.", "The formation energy is relative to ω-Ti (lower in r²SCAN than its usual form), fcc Pt and α-Ga.", "Our list of phases has no other structure of this formula, so none was compared.", "r²SCAN can give a metal moments that are too large, or that the real one lacks, and can choose the wrong order."], "structure": {"cell": {"a": 4.722, "b": 2.833, "c": 7.14, "beta": 107.5}, "sites": [["Ti", "2m", 0.2474, 0, 0.3506], ["Pt", "1b", 0, 0.5, 0], ["Pt", "2n", 0.2608, 0.5, 0.6824], ["Ga", "1d", 0.5, 0, 0]], "relaxed_in": "r²SCAN", "before_relaxation": {"source": "a calculated one from the Alexandria database", "space_group": "P2/m", "cell": {"a": 4.798, "b": 2.8, "c": 7.176, "beta": 105.68}, "sites": [["Ti", "2m", 0.2374, 0, 0.3439], ["Pt", "1b", 0, 0.5, 0], ["Pt", "2n", 0.2662, 0.5, 0.6779], ["Ga", "1d", 0.5, 0, 0]]}}, "values": {"formation_energy_eV_per_atom": -0.878, "energy_above_hull_meV_per_atom": 79, "cohesive_energy_eV_per_atom": 5.75, "band_gap_eV": 0.0, "states_at_fermi_level_per_eV_per_atom": 0.3, "unenhanced_sommerfeld_coefficient_mJ_per_K2_per_mol_of_atoms": 0.71, "density_g_per_cm3": 13.69, "volume_Å3_per_atom": 15.18, "magnetic_order": "antiferromagnetic", "kind_of_order_is_decided_in_this_method": true, "net_moment_μB_per_formula_unit": 0.0, "formation_energy_with_spin_orbit_eV_per_atom": -0.859, "band_gap_with_spin_orbit_eV": 0.0, "states_at_fermi_level_with_spin_orbit_per_eV_per_atom": 0.31, "dimensions_of_bonding": 3, "is_polar": false, "nearest_neighbours_Å": {"Pt–Ga": 2.62, "Ti–Ti": 2.68}, "neighbours": {"Ti": "3 Ti (1 at 2.68 and 2 at 2.83 Å), 8 Pt at 2.73 to 2.81 Å and 1 Ga at 3.08 Å [anticuboctahedron]", "Pt1": "4 Ga at 2.75 Å, 4 Ti at 2.81 Å and 4 Pt (2 at 2.83 and 2 at 2.89 Å) [cuboctahedron]", "Pt2": "2 Ga at 2.62 Å, 6 Ti (2 at 2.73, 2 at 2.74 and 2 at 2.79 Å) and 4 Pt (2 at 2.83, 1 at 2.89 and 1 at 3.00 Å) [anticuboctahedron]", "Ga": "8 Pt (4 at 2.62 and 4 at 2.75 Å), 2 Ga at 2.83 Å and 2 Ti at 3.08 Å [cuboctahedron]"}, "lowest_mixture_of_other_formulas": [{"formula": "Ti3Pt5", "space_group": "Ibam", "share_of_atoms": 0.444, "formation_energy_eV_per_atom": -1.021, "structure_is_from": "the Materials Project"}, {"formula": "TiPtGa", "space_group": "P-62c", "share_of_atoms": 0.333, "formation_energy_eV_per_atom": -0.909, "structure_is_by_analogy": true}, {"formula": "Pt2TiGa", "space_group": "P6_3/mmc", "share_of_atoms": 0.222, "formation_energy_eV_per_atom": -0.897, "structure_is_from": "Alexandria"}], "energy_above_that_mixture_meV_per_atom": 79}, "run_times": {"relaxation_and_ground_state": ["The learned potential PET-MAD, first guess at the structure, which DFT may not use (6 atoms): 13 s on 4 vCPUs (AMD EPYC).", "Our DFT code, r²SCAN single point, 8 runs (6 atoms): from 10 s (336 k-points, light settings) to 46 s (336 k-points, spin-polarised, light settings) on 4 vCPUs, summing to 2.6 min.", "Our DFT code, r²SCAN single point, 12 runs (spin-polarised): from 8 s (12 atoms, 180 k-points, light settings) to 17 s (12 atoms, 480 k-points) on 16 vCPUs, summing to 2.3 min.", "Our DFT code, r²SCAN relaxation, 5 runs: from 12 s (6 atoms, 400 k-points, 8 steps) to 41 s (6 atoms, 400 k-points, spin-polarised, 10 steps) on 16 vCPUs, summing to 2.3 min.", "Our DFT code, r²SCAN single point, 4 runs (12 atoms, spin-polarised, light settings): from 22 s to 27 s (both of those: 180 k-points) on 16 vCPUs (AMD EPYC), summing to 96 s.", "Our DFT code, r²SCAN single point with band energies (12 atoms, 480 k-points, bands at 342 k-points, spin-polarised): 43 s on 16 vCPUs (AMD EPYC).", "Our DFT code, r²SCAN single point with density of states (12 atoms, 120 k-points, 960-point k-mesh for the density of states, spin-polarised): 27 s on 16 vCPUs (AMD EPYC).", "Our DFT code, r²SCAN+SOC single point with density of states (12 atoms, 120 k-points, 960-point k-mesh for the density of states): 1.7 min on 16 vCPUs (AMD EPYC).", "Together these used 2.6 vCPU-hours."]}}